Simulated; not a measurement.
{"defect": "a vacancy of O", "place": "2.0 Å into the amorphous ZrO₂ from interface 2, amorphous ZrO₂ over amorphous SiO₂", "stack": "amorphous ZrO₂ on amorphous SiO₂", "series": ["the O vacancy in a stack of amorphous ZrO₂ on amorphous SiO₂, by its depth at interface 2, amorphous ZrO₂ over amorphous SiO₂"], "model": "The clean cell has 225 atoms and is 11.0 × 11.0 Å in the plane. It repeats 12 Å of amorphous ZrO₂ and 12 Å of amorphous SiO₂, with no vacuum. The periodic stack has 12 Å of amorphous ZrO₂ and 12 Å of amorphous SiO₂, with two abrupt interfaces and no hydrogen. Both glasses were melted and quenched together, with walls to keep their cations from mixing, on the learned potential NEP89, and then annealed on the learned potential PET-MAD, while a restraint kept the layers from polarising along the normal. This one was chosen from 12 that r²SCAN relaxed, by their energies, gaps, built-in fields and odd coordinations. It was made with Hf, of which Zr then replaced all. r²SCAN aged it by keeping whichever of 483 local disturbances lowered it, and relaxed its atoms and its period at a fixed area. It is one model of many possible local structures.", "method": "Plane-wave PAW DFT in our DFT code, with waves that fade out about a cutoff of 510 eV and end at 561, the one k-point (¼, ¼, ¼) and 0.01 eV of Gaussian smearing. The meta-GGA r²SCAN and the screened hybrid HSE06 each relaxed all the atoms, at a fixed lattice. The learned potential PET-MAD, which knows no charge, relaxed 34 starts near this site and proposed 4 forms. Rough neutral single points, and then the relaxed states' orbitals, suggested which charges could be stable with the Fermi level between about -0.2 and 5.3 eV on HSE06's scale below. No charge past ±4 was tried, nor past ±2 in a cell that differs from the clean one only by an O atom or an added H. r²SCAN relaxed the likeliest forms, and some that were built by rule, with the charge +2, +1 or 0. In each charge that it held, it also relaxed any new form among the lowest two that another learned potential found from those forms and 32 or more distortions. That search had two rounds, whose starts and forms are counted together, repeats included. The second had more and other distortions, and handed up to twice as many forms to r²SCAN. HSE06 relaxed the lowest of them and further starts, with the charge +2, +1 or 0. Each charge's lowest state was then solved again, in every functional, with a free spin and a search for lower electronic states. A charge counts only if it stays at the defect. Its periodic images are removed by this study's own solution of Komsa and Pasquarello's model, with a Gaussian charge and a fitted dipole between layers of calculated permittivity, lined up at the far atoms. As a check, HSE06 relaxed each state again in a cell of twice the area, without that search. A layer's band edges are calculated apart, in the same functional on a k-mesh, and lined up by the potential at its inner atoms. They are the bulk material's, and lack a thin layer's confinement, though a monolayer's are those of the lone sheet. A crystal's have r²SCAN's shift from spin–orbit coupling, which nothing else has, and a glass's lie in the tails of its bands. No energy has vibrations or temperature.", "known_errors": "Against 10 measured levels of dangling bonds at Si and SiC under SiO₂, HSE06 was 0.58 eV off on average (28% of the gap). That failed our check, as it did no better between like cases than predicting no change. On Si its +1/0 levels were on average 0.31 eV too low (28%), and its 0/−1 levels 0.13 eV too high (12%). On SiC those of a C adatom over a second-layer C, which may not be the measured centre, were 2.01 eV too high (62%). Against 46 measured levels of main-group defects in bulk crystals, placed in the middle of such stacks' channels, HSE06 gave a value for 43, and was 0.13 eV off on average (7% of the gap). That missed our marks, but beat predicting no change between like cases. Against 24 measured levels of transition metals placed likewise, HSE06 was 0.18 eV off on average (13% of the gap). That passed our check. Against 9 measured levels in insulators, which are less surely assigned, HSE06 gave a value for 7, and was 0.54 eV off on average (8% of the insulator's calculated gap), mostly too low. That missed our marks, but beat predicting no change between like cases. Against 36 measured valence offsets at insulators, HSE06 was 0.73 eV off on average (36% of their size), mostly too low. That missed our marks, but beat predicting no change between like cases. HSE06's isotropic hyperfine couplings were a median of 22% from 9 measured ones. That missed our marks, but beat predicting no change between like cases. A 4×4 k-mesh moved r²SCAN's formation energies of seven defects by up to 0.03 eV (about 1%) in a stack on Si that is 12 Å wide, and a Si vacancy's by 0.18 eV (about 5%) in one of 11 Å. The search for forms had one round unless the method says two, and it can miss a lower one, above all in a glass. After one round, a harder search put some charge over 0.1 eV lower in r²SCAN in 18 of 70 random defects, by 0.55 eV on average (19% of those formation energies) and up to 1.3. After two, a third round did so in 8 of 50 others, by 0.47 eV on average (23% of those formation energies) and up to 1.0. A state with fewer than two unpaired electrons had our DFT code's light search for lower electronic states, and its standard one lowered none of 180 such states. In 139 defects, VASP's r²SCAN levels on the same structures differed by 0.02 eV on average (0.8% of the first layer's HSE06 gap).", "notes": ["In a cell of twice the area, charge +1 relaxed to other bonds, which is part of its change there.", "No vacancy was annealed. An ionic glass can close up around an ionised one, so charge +2 may reach lower forms, which would raise its levels. In two bulk cells of amorphous IGZO, anneals gained 0.5 to 0.9 eV, though much of that may have been the glass's own ageing.", "A level within about 1 eV of an edge of amorphous ZrO₂ may be that of a carrier which the glass traps by itself, beside the defect.", "In the cell of twice the area, the stack rearranged far from the defect in charge +2 and 0, so that gives no check."], "conventions": "Edges, levels and orbitals count from each functional's own valence edge of amorphous ZrO₂, where that layer comes nearest to the defect. A formation energy has the Fermi level there, and exchanges atoms with O₂ molecules. Atoms keep their numbers in the clean stack. The near atoms' places count from the defect's centre, with z across the layers. Each is at its periodic image nearest that, so a bond may cross the cell's edge. An IAO charge is an atom's charge in our DFT code's intrinsic atomic orbitals. A distortion includes any shift of whole layers against each other, which so small a cell can exaggerate.", "the_site_in_the_clean_stack_in_HSE06": {"atoms": [{"atom": "O183", "bonds_angstrom": ["Zr 2.043", "Zr 2.100", "Zr 2.125"], "bond_angles_degrees": [114.0, 116.6, 129.4], "iao_charge": -0.77}], "distances_between_its_neighbours_angstrom": [3.47, 3.55, 3.82]}, "band_edges_eV": {"HSE06": {"amorphous ZrO₂": {"valence": 0.0, "conduction": 5.06}, "amorphous SiO₂": {"valence": -0.49, "conduction": 6.98}}, "HISS": {"amorphous ZrO₂": {"valence": 0.0, "conduction": 5.85}, "amorphous SiO₂": {"valence": -0.62, "conduction": 7.92}}, "TASK": {"amorphous ZrO₂": {"valence": 0.0, "conduction": 4.67}, "amorphous SiO₂": {"valence": -0.49, "conduction": 8.0}}, "r²SCAN": {"amorphous ZrO₂": {"valence": 0.0, "conduction": 3.99}, "amorphous SiO₂": {"valence": -0.4, "conduction": 5.97}}}, "lowest held charges as the Fermi level rises through the gap of amorphous ZrO₂": {"HSE06": ["+2", "0"], "HISS": ["+2", "0"], "TASK": ["+2", "0"], "r²SCAN": ["+2", "0"]}, "charge_transition_levels": [{"charges": "+2/+1", "eV": {"HSE06": 5.01, "HISS": 5.63, "TASK": 4.56, "r²SCAN": 4.07}, "against amorphous ZrO₂": {"in the gap": ["HSE06", "HISS", "TASK"], "over the conduction edge": ["r²SCAN"]}, "in_HSE06": {"both_charges_can_be_the_lowest": false, "note": "The two charges differ in their bonds, so the distortion and any relaxation energy include that rebonding, which may have a barrier.", "from the edges of amorphous ZrO₂, eV": {"over_valence": 5.01, "under_conduction": 0.06}, "from the edges of amorphous SiO₂, eV": {"over_valence": 5.5, "under_conduction": 1.97}, "at the fixed atoms of charge +1": {"vertical_level_eV": 2.96, "relaxation_energy_eV": 2.05}}}, {"charges": "+2/0", "eV": {"HSE06": 4.77, "HISS": 5.43, "TASK": 4.33, "r²SCAN": 3.9}, "against amorphous ZrO₂": {"in the gap": ["HSE06", "HISS", "TASK", "r²SCAN"]}, "in_HSE06": {"both_charges_can_be_the_lowest": true, "note": "The two charges differ in their bonds, so the distortion and any relaxation energy include that rebonding, which may have a barrier.", "from the edges of amorphous ZrO₂, eV": {"over_valence": 4.77, "under_conduction": 0.29}, "from the edges of amorphous SiO₂, eV": {"over_valence": 5.27, "under_conduction": 2.2}}}, {"charges": "+1/0", "eV": {"HSE06": 4.54, "HISS": 5.23, "TASK": 4.1, "r²SCAN": 3.72}, "against amorphous ZrO₂": {"in the gap": ["HSE06", "HISS", "TASK", "r²SCAN"]}, "in_HSE06": {"both_charges_can_be_the_lowest": false, "note": "The two charges differ in their bonds, so the distortion and any relaxation energy include that rebonding, which may have a barrier.", "from the edges of amorphous ZrO₂, eV": {"over_valence": 4.54, "under_conduction": 0.52}, "from the edges of amorphous SiO₂, eV": {"over_valence": 5.04, "under_conduction": 2.44}, "at the fixed atoms of charge 0": {"vertical_level_eV": 3.28, "relaxation_energy_eV": 1.26}}}], "U = E(q+1) + E(q−1) − 2E(q), in eV, by q": {"+1": {"HSE06": -0.47, "HISS": -0.41, "TASK": -0.46, "r²SCAN": -0.34}}, "charge_states": [{"charge": "+2", "formation_energy_eV": {"HSE06": -3.81, "HISS": -4.7, "r²SCAN": -1.82}, "in_HSE06": {"net_spin_moment_mu_B": 0, "atoms": [{"atom": "Zr28", "bonds_angstrom": {"O75": 2.004, "O89": 2.006, "O216": 2.09, "O92": 2.117, "O115": 2.119, "O212": 2.189}, "iao_charge": 1.65, "iao_charge_in_the_clean_stack": 1.64}, {"atom": "Zr26", "bonds_angstrom": {"O89": 1.911, "O202": 2.075, "O211": 2.144, "O221": 2.144, "O99": 2.242, "O178": 2.297, "O54": 2.726}, "iao_charge": 1.56, "iao_charge_in_the_clean_stack": 1.57}, {"atom": "Zr5", "bonds_angstrom": {"O218": 2.068, "O212": 2.124, "O63": 2.129, "O54": 2.136, "O214": 2.152, "O213": 2.292, "O170": 2.304}, "iao_charge": 1.65, "iao_charge_in_the_clean_stack": 1.66}, {"atom": "Zr2", "bonds_angstrom": {"O103": 2.018, "O97": 2.031, "O120": 2.053, "O108": 2.075, "O211": 2.177, "O105": 2.248}, "iao_charge": 1.59, "iao_charge_in_the_clean_stack": 1.58}, {"atom": "O89", "bonds_angstrom": {"Zr26": 1.911, "Zr28": 2.006}, "bond_angles_degrees": [146.9], "iao_charge": -0.75, "iao_charge_in_the_clean_stack": -0.8}, {"atom": "Zr27", "bonds_angstrom": {"O157": 1.949, "O81": 1.958, "O223": 2.06, "O178": 2.121, "O99": 2.382, "O105": 2.708}, "iao_charge": 1.68, "iao_charge_in_the_clean_stack": 1.69}, {"atom": "O70", "bonds_angstrom": {"Zr4": 2.103, "Zr12": 2.107, "Zr13": 2.216}, "bond_angles_degrees": [101.3, 105.6, 137.0], "iao_charge": -0.84, "iao_charge_in_the_clean_stack": -0.86}, {"atom": "Zr31", "bonds_angstrom": {"O105": 2.06, "O187": 2.069, "O115": 2.09, "O223": 2.145, "O203": 2.158, "O103": 2.169, "O85": 2.56}, "iao_charge": 1.62, "iao_charge_in_the_clean_stack": 1.62}], "distances_across_the_defect_angstrom": {"Zr28–Zr26": 3.75, "Zr28–Zr5": 3.86, "Zr26–Zr5": 4.11}, "new_bonds_angstrom": {"Zr13–O70": 2.22, "Zr26–O54": 2.73, "Zr27–O105": 2.71}, "broken_bonds_angstrom": {"Zr2–O89": 3.27, "Zr27–O70": 3.17, "Zr31–O89": 3.4, "Zr32–O54": 3.02}, "largest_move_of_a_host_atom_angstrom": {"within 5 Å": 1.16, "beyond": 0.58}, "localised_orbitals": [{"eV": 5.17, "spin": "both", "filling": 0.0, "share_on_the_near_atoms": 0.46, "largest_shares": {"Zr5": 0.29, "Zr4": 0.09, "Zr21": 0.08, "Zr16": 0.04}}], "included_correction_for_periodic_images_eV": 0.03, "near_atoms_angstrom": {"O89": [1.36, 0.6, 0.61], "O54": [-1.27, 0.81, -0.92], "O212": [-0.06, -1.96, -0.61], "Zr28": [1.81, -0.83, -0.72], "Zr26": [0.1, 1.92, 1.17], "Zr5": [-2.03, -1.15, -0.55], "O202": [-0.93, 0.48, 2.25], "Si145": [-0.74, 2.06, -1.86], "O178": [0.43, 2.76, -0.94], "O218": [-1.63, -2.12, 1.23], "O75": [1.51, -0.13, -2.57], "O92": [2.09, -2.16, 0.9], "Zr13": [0.2, -2.95, 1.3], "O63": [-3.22, -0.3, 1.0], "O221": [-1.74, 2.99, 0.92], "O213": [-1.55, -1.89, -2.67], "O115": [3.66, 0.2, -0.71], "O211": [0.97, 2.19, 3.11], "O216": [2.96, -2.42, -1.44], "Zr4": [-0.95, -3.73, -1.84], "O214": [-2.85, -3.11, -0.86], "O99": [0.67, 4.09, 1.19], "O170": [-3.67, -0.8, -2.12], "O108": [2.23, -0.01, 3.7], "O105": [3.05, 3.02, 1.23], "O70": [-0.37, -4.62, -0.03], "Zr2": [3.1, 1.78, 3.11], "Zr27": [1.88, 4.3, -0.85], "Zr31": [4.39, 2.02, 0.03], "O223": [3.41, 3.1, -1.55], "O103": [4.41, 0.87, 1.87], "O187": [-4.96, 0.79, -0.11], "Zr12": [-1.18, 5.01, 1.35], "O85": [5.24, 1.59, -2.35], "O203": [-4.96, 3.26, 0.66], "O81": [2.72, -5.38, 0.32], "O157": [1.82, 5.16, -2.6], "O97": [3.23, 3.7, 3.77], "O120": [4.35, 1.48, 4.71]}}, "higher_forms_without_the_electronic_search": {"r²SCAN": [{"eV_higher": 0.32, "net_spin_moment_mu_B": 0, "new_bonds_angstrom": {"Zr13–O70": 2.23, "Zr15–O115": 2.47, "Zr26–O54": 2.81, "Zr27–O105": 2.73, "Zr35–O43": 2.57, "Zr37–O186": 2.57}, "broken_bonds_angstrom": {"Zr2–O89": 3.26, "Zr15–O63": 3.25, "Zr22–O102": 3.27, "Zr27–O70": 3.14, "Zr31–O89": 3.24, "Zr32–O54": 3.59, "Zr37–O184": 3.06, "Zr39–O105": 3.59}}]}}, {"charge": "+1", "formation_energy_eV": {"HSE06": 1.2, "HISS": 0.94, "r²SCAN": 2.24}, "in_HSE06": {"net_spin_moment_mu_B": 1, "atoms": [{"atom": "Zr28", "bonds_angstrom": {"O75": 2.031, "O92": 2.043, "O115": 2.077, "O89": 2.12, "O216": 2.313, "O212": 2.395}, "iao_charge": 1.51, "iao_charge_in_the_clean_stack": 1.64}, {"atom": "Zr26", "bonds_angstrom": {"O202": 2.047, "O89": 2.052, "O221": 2.178, "O211": 2.239, "O178": 2.255, "O99": 2.383, "O54": 2.597}, "iao_charge": 1.36, "iao_charge_in_the_clean_stack": 1.57}, {"atom": "Zr5", "bonds_angstrom": {"O218": 2.073, "O212": 2.082, "O63": 2.142, "O214": 2.15, "O54": 2.16, "O170": 2.281, "O213": 2.355}, "iao_charge": 1.64, "iao_charge_in_the_clean_stack": 1.66}, {"atom": "Zr22", "bonds_angstrom": {"O55": 2.042, "O92": 2.081, "O81": 2.141, "O113": 2.147, "O112": 2.244, "O82": 2.335, "O216": 2.529}, "iao_charge": 1.66, "iao_charge_in_the_clean_stack": 1.65}, {"atom": "O102", "bonds_angstrom": {"Zr15": 1.986, "Zr16": 2.154, "Zr21": 2.205}, "bond_angles_degrees": [104.4, 105.1, 147.9], "iao_charge": -0.81, "iao_charge_in_the_clean_stack": -0.82}, {"atom": "Zr27", "bonds_angstrom": {"O157": 1.966, "O81": 1.972, "O223": 2.091, "O178": 2.167, "O99": 2.27, "O105": 2.486}, "iao_charge": 1.68, "iao_charge_in_the_clean_stack": 1.69}, {"atom": "O70", "bonds_angstrom": {"Zr4": 2.09, "Zr12": 2.107, "Zr13": 2.198}, "bond_angles_degrees": [102.8, 104.6, 139.5], "iao_charge": -0.83, "iao_charge_in_the_clean_stack": -0.86}, {"atom": "Zr31", "bonds_angstrom": {"O105": 2.035, "O187": 2.084, "O115": 2.101, "O103": 2.116, "O223": 2.128, "O203": 2.161, "O89": 2.742}, "iao_charge": 1.6, "iao_charge_in_the_clean_stack": 1.62}], "distances_across_the_defect_angstrom": {"Zr28–Zr26": 3.28, "Zr28–Zr5": 3.94, "Zr26–Zr5": 3.97}, "new_bonds_angstrom": {"Zr13–O70": 2.2, "Zr22–O216": 2.53, "Zr26–O54": 2.6, "Zr27–O105": 2.49}, "broken_bonds_angstrom": {"Zr22–O102": 3.06, "Zr27–O70": 3.33, "Zr31–O85": 2.89, "Zr32–O54": 2.9}, "largest_move_of_a_host_atom_angstrom": {"within 5 Å": 0.86, "beyond": 0.53}, "hirshfeld_spins": {"Zr26": 0.41, "Zr28": 0.31}, "hyperfine_couplings_MHz": [{"atom": "Zr28", "isotope": "Zr-91", "isotropic": -45.6, "principal_values": [-69.0, -42.8, -24.9]}, {"atom": "Zr26", "isotope": "Zr-91", "isotropic": -30.5, "principal_values": [-51.1, -30.7, -9.7]}, {"atom": "O54", "isotope": "O-17", "isotropic": -19.6, "principal_values": [-27.0, -15.9, -15.7]}, {"atom": "O89", "isotope": "O-17", "isotropic": 2.5, "principal_values": [-8.7, 6.8, 9.4]}], "localised_orbitals": [{"eV": 3.4, "spin": "up", "filling": 1.0, "share_on_the_near_atoms": 0.88, "largest_shares": {"Zr26": 0.34, "Zr28": 0.26, "O89": 0.09, "O54": 0.06}}], "included_correction_for_periodic_images_eV": 0.0, "near_atoms_angstrom": {"O54": [-1.32, 0.88, -0.88], "O212": [-0.07, -1.92, -0.57], "Zr28": [1.89, -0.56, -0.41], "Zr26": [0.14, 1.79, 1.06], "O202": [-0.81, 0.34, 2.16], "Zr5": [-2.01, -1.14, -0.54], "O89": [2.05, 1.04, 0.97], "O75": [1.5, -0.04, -2.33], "Si145": [-0.72, 2.06, -1.86], "O178": [0.53, 2.66, -0.98], "O92": [2.01, -1.95, 1.08], "O218": [-1.73, -2.2, 1.22], "Zr13": [0.15, -2.92, 1.3], "O63": [-3.17, -0.26, 1.03], "O221": [-1.67, 3.0, 0.93], "O213": [-1.48, -1.89, -2.71], "O115": [3.81, 0.19, -0.66], "O211": [0.9, 2.18, 3.13], "O216": [3.01, -2.45, -1.14], "Zr4": [-0.93, -3.72, -1.82], "O170": [-3.6, -0.81, -2.13], "O214": [-2.82, -3.1, -0.91], "O99": [0.76, 4.09, 1.11], "O70": [-0.4, -4.61, 0.0], "Zr27": [2.01, 4.23, -0.78], "O105": [3.28, 3.33, 1.16], "Zr31": [4.44, 2.05, 0.1], "O223": [3.54, 3.04, -1.55], "O187": [-4.86, 0.86, -0.18], "O113": [1.78, -4.03, 2.33], "Zr22": [3.47, -3.44, 1.14], "O103": [4.58, 0.99, 1.92], "Zr12": [-1.14, 4.97, 1.36], "Zr15": [-5.3, -0.68, 1.49], "O102": [-5.3, -1.79, -0.16], "O55": [4.65, -2.32, 2.37], "Zr21": [5.41, -0.37, -1.82], "O81": [2.69, -5.23, 0.26], "O203": [-4.88, 3.3, 0.63], "O157": [1.85, 5.07, -2.55], "Zr16": [-4.71, -3.63, -1.11], "O112": [5.38, -4.41, 0.47], "O82": [4.1, -5.13, 2.62]}}, "change of HSE06's formation energy in a cell of twice the area, eV": 0.07}, {"charge": "0", "formation_energy_eV": {"HSE06": 5.74, "HISS": 6.16, "r²SCAN": 5.97}, "in_HSE06": {"net_spin_moment_mu_B": 0, "atoms": [{"atom": "Zr28", "bonds_angstrom": {"O75": 2.049, "O92": 2.057, "O115": 2.132, "O89": 2.134, "O212": 2.289, "O216": 2.466}, "iao_charge": 1.38, "iao_charge_in_the_clean_stack": 1.64}, {"atom": "Zr26", "bonds_angstrom": {"O89": 2.003, "O202": 2.037, "O221": 2.197, "O178": 2.25, "O211": 2.299, "O99": 2.518, "O54": 2.659}, "iao_charge": 1.26, "iao_charge_in_the_clean_stack": 1.57}, {"atom": "Zr5", "bonds_angstrom": {"O218": 2.079, "O212": 2.145, "O63": 2.178, "O54": 2.181, "O213": 2.284, "O214": 2.298, "O170": 2.482}, "iao_charge": 1.46, "iao_charge_in_the_clean_stack": 1.66}, {"atom": "Zr27", "bonds_angstrom": {"O81": 1.973, "O157": 1.975, "O223": 2.072, "O178": 2.19, "O99": 2.218, "O105": 2.518}, "iao_charge": 1.68, "iao_charge_in_the_clean_stack": 1.69}, {"atom": "O70", "bonds_angstrom": {"Zr12": 2.082, "Zr4": 2.105, "Zr13": 2.258}, "bond_angles_degrees": [101.2, 101.4, 143.2], "iao_charge": -0.84, "iao_charge_in_the_clean_stack": -0.86}, {"atom": "Zr31", "bonds_angstrom": {"O105": 2.051, "O187": 2.078, "O115": 2.08, "O223": 2.144, "O103": 2.148, "O203": 2.182, "O85": 2.612}, "iao_charge": 1.6, "iao_charge_in_the_clean_stack": 1.62}, {"atom": "O89", "bonds_angstrom": {"Zr26": 2.003, "Zr28": 2.134, "Zr2": 2.305}, "bond_angles_degrees": [100.4, 107.0, 146.6], "iao_charge": -0.78, "iao_charge_in_the_clean_stack": -0.8}], "distances_across_the_defect_angstrom": {"Zr28–Zr26": 3.18, "Zr28–Zr5": 3.57, "Zr26–Zr5": 3.62}, "new_bonds_angstrom": {"Zr13–O70": 2.26, "Zr22–O216": 2.4, "Zr26–O54": 2.66, "Zr27–O105": 2.52}, "broken_bonds_angstrom": {"Zr27–O70": 3.21, "Zr31–O89": 2.85}, "largest_move_of_a_host_atom_angstrom": {"within 5 Å": 0.78, "beyond": 0.33}, "localised_orbitals": [{"eV": 3.63, "spin": "both", "filling": 1.0, "share_on_the_near_atoms": 0.91, "largest_shares": {"Zr28": 0.24, "Zr26": 0.24, "Zr5": 0.15, "O54": 0.06}}], "included_correction_for_periodic_images_eV": 0.0, "near_atoms_angstrom": {"Zr28": [1.76, -0.56, -0.42], "Zr26": [0.07, 1.7, 1.04], "Zr5": [-1.79, -0.99, -0.53], "O212": [0.06, -2.08, -0.66], "O54": [-1.69, 1.16, -0.88], "O89": [1.95, 1.03, 0.99], "O202": [-0.91, 0.39, 2.25], "O75": [1.45, -0.04, -2.38], "O178": [0.45, 2.66, -0.96], "O218": [-1.58, -2.1, 1.21], "O92": [2.04, -1.95, 1.08], "Si145": [-0.87, 2.25, -1.81], "Zr13": [0.2, -2.96, 1.27], "O63": [-3.17, -0.31, 1.01], "O213": [-1.48, -1.74, -2.67], "O221": [-1.69, 3.02, 1.0], "O115": [3.72, 0.22, -0.68], "O211": [0.88, 2.17, 3.14], "O216": [3.04, -2.55, -1.11], "Zr4": [-0.94, -3.64, -1.83], "O214": [-2.78, -3.03, -0.88], "O170": [-3.67, -0.74, -2.13], "O99": [0.77, 4.12, 1.12], "Zr2": [2.99, 1.78, 2.9], "O70": [-0.43, -4.66, -0.07], "Zr27": [1.93, 4.27, -0.76], "O105": [3.26, 3.3, 1.15], "O223": [3.43, 3.08, -1.56], "Zr31": [4.43, 2.04, 0.02], "O187": [-4.91, 0.81, -0.14], "O103": [4.54, 0.97, 1.88], "Zr12": [-1.14, 4.97, 1.33], "O81": [2.71, -5.23, 0.26], "O203": [-4.87, 3.28, 0.58], "O157": [1.74, 5.11, -2.53], "O85": [5.27, 1.59, -2.41]}}}], "to_add_to_HSE06's_formation_energies_eV": {"with O from amorphous ZrO₂ that is in equilibrium with the element Zr": -5.16}, "agreement_of_the_functionals": {"formation_energies_of_one_sign": "3 of 3"}, "run_times": ["r²SCAN relaxation in our DFT code, 16 runs (224 to 225 atoms): 62 to 729 s each on 16 vCPUs (AMD EPYC, AMD EPYC 9755, Intel Xeon).", "search of the defect's forms with the learned potential PET-MAD, 2 runs (224 atoms): 213 to 274 s each on 16 vCPUs (AMD EPYC).", "r²SCAN single point with a search for lower states in our DFT code, 4 runs (224 to 225 atoms): 164 to 756 s each on 16 vCPUs (AMD EPYC, AMD EPYC 9755, Intel Xeon, Intel Xeon Platinum 8259CL).", "r²SCAN rough single points on the proposed forms in our DFT code (224 atoms): 86 s on 16 vCPUs (AMD EPYC).", "relaxations with a learned potential, and not DFT, 6 runs (224 atoms): 7 to 19 s each on one shared H100.", "HSE06 relaxation in our DFT code, 4 runs (224 to 225 atoms): 428 to 937 s each on 16 vCPUs (AMD EPYC, Intel Xeon 6975P-C).", "HSE06 single point with a search for lower states in our DFT code, 3 runs (224 to 225 atoms): 636 to 750 s each on 32 vCPUs (AMD EPYC).", "HSE06 single point with a search for lower states in our DFT code, 3 runs (224 atoms): 37 to 48 s each on one H100.", "HISS single point with a search for lower states in our DFT code, 4 runs (224 to 225 atoms): 663 to 1,480 s each on 32 vCPUs (AMD EPYC, Intel Xeon).", "TASK single point with a search for lower states in our DFT code, 4 runs (224 to 225 atoms): 143 to 521 s each on 16 vCPUs (AMD EPYC).", "HSE06 relaxation in our DFT code (450 atoms): 30 s on one H200.", "HSE06 relaxation in our DFT code, 3 runs (449 atoms): 61 to 123 s each on one H100."]}